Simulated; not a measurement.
{"formula": "MnReO4", "space_group": "P2/c", "property": "Bader charges", "method": {"name": "r²SCAN+U (U = 1.7 eV on Mn), with Bader's analysis of the density", "program": "our DFT code", "known_error": "In our tests on over 100 crystals, our DFT code's and VASP's mean charges of an element differed by 0.01 e in the median, and by about 0.3 e at most, in perchlorates, where our DFT code's match a calculation with all the electrons."}, "notes": ["Sites are numbered by element in the order of the structure's list, and are given only where an element's atoms differ by 0.05 e or more.", "A Bader charge is not an oxidation state: in a salt it's usually smaller, and in an alloy it also counts how the atoms share the space.", "Our own script averages the atoms' charges, and gives any maximum of the density on a bond between two like atoms of a non-metal or metalloid to those atoms.", "The values leave out spin–orbit coupling.", "The remaining notes are on the crystal's structure and ground state.", "The measured crystal that matches it was made under high pressure, and may be only metastable at normal pressure.", "The magnetic orders were compared without spin–orbit coupling, which is strong on Re, and can change which is lowest.", "r²SCAN+U can choose the wrong magnetic order, or give one to a crystal that really has none."], "caution": "The crystal's structure or ground state is in some doubt; see the notes after the results.", "structure": {"cell": {"a": 4.751, "b": 5.618, "c": 5.143, "beta": 93.07}, "sites": [["Mn", "2e", 0, 0.1719, 0.25], ["Re", "2f", 0.5, 0.6657, 0.25], ["O", "4g", 0.2385, 0.1338, 0.6096], ["O", "4g", 0.2934, 0.3891, 0.0647]], "relaxed_in": "r²SCAN+U (U = 1.7 eV on Mn)", "starting_structure": "a measured one from the Crystallography Open Database"}, "values": {"mean_charges_e": {"Mn": 1.65, "Re": 2.79, "O": -1.11}, "charges_of_unlike_sites_e": {"O1": -1.08, "O2": -1.14}, "mean_basin_volumes_Å3": {"Mn": 9.5, "Re": 9.8, "O": 12.3}}, "ground_state": {"method": "r²SCAN+U", "program": "our DFT code", "energy_above_hull_meV_per_atom": 5, "magnetic_order": "antiferromagnetic"}, "notes_on_the_results": {"notes": ["The remaining notes are on the crystal's structure and ground state.", "In its magnetic order, a distortion strains the crystal by up to 1.9% and shifts atoms by up to 0.08 Å, which is averaged out in the structure that is given.", "The crystal has moments on Re, which has no U, and in our tests on such compounds the gap in r²SCAN+U was typically a third of HSE06's."]}, "run_times": {"this_property": ["Our DFT code, r²SCAN+U single point with Bader charges (24 atoms, 147 k-points, spin-polarised): 47 s on 16 vCPUs (AMD EPYC)."]}}